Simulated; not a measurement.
{"formula": "Cr5S4", "space_group": "I4/m", "property": "Bader charges", "method": {"name": "r²SCAN, with Bader's analysis of the density", "program": "our DFT code", "known_error": "In our tests on over 100 crystals, our DFT code's and VASP's mean charges of an element differed by 0.01 e in the median, and by about 0.3 e at most, in perchlorates, where our DFT code's match a calculation with all the electrons."}, "notes": ["Sites are numbered by element in the order of the structure's list, and are given only where an element's atoms differ by 0.05 e or more.", "A Bader charge is not an oxidation state: in a salt it's usually smaller, and in an alloy it also counts how the atoms share the space.", "Our own script averages the atoms' charges, and gives any maximum of the density on a bond between two like atoms of a non-metal or metalloid to those atoms.", "Electrons between the atoms, as in an electride, count as an atom's unless the density has a maximum there.", "The remaining notes are on the crystal's structure and ground state.", "r²SCAN can give a metal moments that are too large, or that the real one lacks, and can choose the wrong order.", "r²SCAN's large moments on Cr made several metals' volumes over 5% too large in our tests.", "r²SCAN puts the magnetic metals Cr, Fe and Co too low in energy beside many of their compounds, so this crystal's energy above the hull may be too high."], "values": {"mean_charges_e": {"Cr": 0.97, "S": -1.21}, "charges_of_unlike_sites_e": {"Cr1": 0.74, "Cr2": 1.02}, "mean_basin_volumes_Å3": {"Cr": 11.3, "S": 22.9}}, "structure": {"cell": {"a": 9.192, "c": 3.505}, "sites": [["Cr", "2a", 0, 0, 0], ["Cr", "8h", 0.2954, 0.3795, 0], ["S", "8h", 0.0627, 0.2548, 0]], "relaxed_in": "r²SCAN", "starting_structure": "a calculated one from the Open Quantum Materials Database"}, "ground_state": {"method": "r²SCAN", "program": "our DFT code", "energy_above_hull_meV_per_atom": 65, "magnetic_order": "antiferromagnetic"}, "run_times": {"this_property": ["Our DFT code, r²SCAN single point with Bader charges (18 atoms, 288 k-points, spin-polarised): 48 s on 16 vCPUs (AMD EPYC)."]}}